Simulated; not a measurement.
{"formula": "Ti3Te2Se2", "space_group": "C2/m", "property": "band gap", "method": {"name": "HSE06, without phonons or spin–orbit coupling", "program": "dft", "known_error": "In our tests HSE06 left no gap in two magnets that are measured to have one of about 1 eV or more."}, "notes": ["The calculation keeps the crystal's symmetry, so it could miss a gap that needs orbitals or charges to order, or atoms to pair.", "The remaining notes are on the crystal's structure and ground state.", "Without a U, r²SCAN can turn an insulating sulfide or selenide with moments into a metal, as r²SCAN did GaV₄S₈ in our tests, though most such metals had no gap in HSE06 either."], "caution": "Some of these results are doubtful; see the notes after them.", "values": {"band_gap_eV": 0.0}, "structure": {"cell": {"a": 12.697, "b": 3.715, "c": 6.725, "beta": 99.43}, "sites": [["Ti", "2a", 0, 0, 0], ["Ti", "4i", 0.2501, 0, 0.8069], ["Te", "4i", 0.1324, 0, 0.3759], ["Se", "4i", 0.3845, 0, 0.139]], "relaxed_in": "r²SCAN", "starting_structure": "a calculated one from the Alexandria database"}, "ground_state": {"method": "r²SCAN", "program": "dft", "energy_above_hull_meV_per_atom": 64, "band_gap_eV": 0.0, "band_gap_with_spin_orbit_eV": 0.0, "magnetic_order": "ferrimagnetic"}, "notes_on_the_results": {"notes": ["Neither spin has a gap at the Fermi level in HSE06.", "HSE06's state is the lower of two that were found with the d or f orbitals filled differently, by 5 meV per atom.", "The remaining notes are on the crystal's structure and ground state.", "The crystal lies 64 meV per atom above another structure of this formula, one from the Materials Project in space group C2/m too but with its atoms arranged differently.", "Only some starts reach its moments, and DFT often gives such a metal moments that the real one lacks, so this one's may not be real."]}, "run_times": {"this_property": ["HSE06 single point with band energies, 2 runs (7 atoms, 96 k-points, bands at 13 k-points, spin-polarised): 66 s to 2.8 min each on 16 vCPUs.", "PBEsol+U single point, 6 runs (7 atoms, 16 k-points, spin-polarised): 8 to 14 s each on 4 vCPUs (Intel Xeon), summing to 60 s.", "PBEsol+U search for the lowest filling of the orbitals (7 atoms, 16 k-points, spin-polarised, light settings): 64 s on 4 vCPUs (Intel Xeon).", "Together these used 70 vCPU-minutes."]}}